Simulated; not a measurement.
{"formula": "SrHfTaIr2", "space_group": "I-4m2", "property": "electric field gradients and quadrupole couplings", "method": {"name": "r²SCAN", "program": "dft", "known_error": "These runs use's own PAW data, which differ from the ground state's."}, "notes": ["The gradients are for atoms at rest. Vzz is the tensor's principal value of largest size. A coupling is the size of eQVzz/h, for the isotope's tabulated quadrupole moment Q (Stone, IAEA, INDC(NDS)-0833, 2021).", "Spin–orbit coupling is left out, which can move the gradients at and beside Hf, Ta and Ir. In our tests it moved some heavy elements' by next to nothing, and Bi's in Bi₂Se₃ by over half."], "caution": "Some of these results are doubtful; see the notes after them.", "structure": {"cell": {"a": 4.499, "c": 10.806}, "sites": [["Sr", "2a", 0, 0, 0], ["Hf", "2c", 0, 0.5, 0.25], ["Ta", "2d", 0, 0.5, 0.75], ["Ir", "4e", 0, 0, 0.3771]], "relaxed_in": "r²SCAN", "starting_structure": "a calculated one from the Alexandria database"}, "values": {"sites": {"Sr": {"Vzz_1e21_V_per_m2": 4.4, "asymmetry": 0.0, "isotope": "87Sr", "quadrupole_coupling_size_MHz": 32.4, "highest_NQR_line_MHz": 5.4}, "Hf": {"Vzz_1e21_V_per_m2": 29.9, "asymmetry": 0.0, "isotope": "177Hf", "quadrupole_coupling_size_MHz": 2439, "highest_NQR_line_MHz": 523}, "Ta": {"Vzz_1e21_V_per_m2": 22.3, "asymmetry": 0.0, "isotope": "181Ta", "quadrupole_coupling_size_MHz": 1710, "highest_NQR_line_MHz": 366}, "Ir": {"Vzz_1e21_V_per_m2": -23.9, "asymmetry": 0.34, "Vzz_axis": "along c (towards a neighbouring Ir)", "isotope": "191Ir", "quadrupole_coupling_size_MHz": 471, "highest_NQR_line_MHz": 240}}}, "ground_state": {"method": "r²SCAN", "program": "dft", "energy_above_hull_meV_per_atom": 24, "magnetic_order": "none"}, "notes_on_the_results": {"notes": ["By Löwdin's projections in the DFT code, Ir's d orbitals hold 7.95 electrons, and dxy + dx²−y² − (dxz + dyz)/2 − dz² is +0.01, with z along the axis of Vzz. These counts move charge from anions to cations, so they compare only between sites with like neighbours, and to about 0.03 electron. A positive imbalance makes Vzz more positive, but uneven p orbitals, which aren't counted, often outweigh it.", "The gradient at Ir is less sure than the known error says.", "At Sr, Hf and Ta, a coarser mesh of k-points may change the gradient by up to a quarter, or by 0.04 × 10²¹ V/m² where it is small."]}, "run_times": {"this_property": ["r²SCAN single point with electric field gradients (5 atoms, 3,888 k-points): 2.4 min on 4 vCPUs (Intel Xeon).", "r²SCAN single point with electric field gradients on a coarser k-mesh as a check (5 atoms, 1,600 k-points): 54 s on 4 vCPUs (Intel Xeon).", "r²SCAN single point (5 atoms, 864 k-points): 30 s on 4 vCPUs (AMD EPYC).", "Together these used 15 vCPU-minutes."]}}